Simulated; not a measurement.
{"formula": "CuRh2F11", "space_group": "Iba2", "property": "refractive index and optical absorption", "method": {"name": "r²SCAN+rVV10 by independent particles, moved to HSE06's gap, without excitons, local fields, phonons or spin–orbit coupling", "program": "dft", "known_error": "Our tests don't cover a spectrum that fails its checks."}, "notes": ["Coordinates of k are in the reciprocal axes of the conventional cell.", "The remaining notes are on the crystal's structure and ground state.", "Without a U, the gap in r²SCAN+rVV10 of a compound with moments on an open d shell can be several times too narrow.", "r²SCAN+rVV10 can choose the wrong magnetic order, or give one to a crystal that really has none."], "caution": "Some of these results are doubtful; see the notes after them.", "values": {"refractive_index_at_589_nm": null, "onset_of_direct_absorption_at_1_per_μm_eV": null}, "structure": {"cell": {"a": 7.317, "b": 10.957, "c": 9.551}, "sites": [["Cu", "4a", 0, 0, 0], ["Rh", "8c", 0.1906, 0.4028, 0.2043], ["F", "4b", 0, 0.5, 0.3014], ["F", "8c", 0.0435, 0.3848, 0.0513], ["F", "8c", 0.1027, 0.2656, 0.2892], ["F", "8c", 0.1246, 0.1769, 0.6035], ["F", "8c", 0.1434, 0.0767, 0.8624], ["F", "8c", 0.1905, 0.0465, 0.13]], "relaxed_in": "r²SCAN+rVV10", "starting_structure": "a calculated one from the Alexandria database"}, "ground_state": {"method": "r²SCAN+rVV10", "program": "dft", "energy_above_hull_meV_per_atom": 83, "magnetic_order": "ferromagnetic", "kind_of_order_is_decided_in_this_method": false}, "notes_on_the_results": {"notes": ["The unshifted direct gap is under 0.15 eV. The dipoles grow as one over that gap, and a shift doesn't shrink them, so the absorption near the edge can be far too high. So none of the figures in these notes is given as a value.", "Optical spectrum by independent particles, in the DFT code with r²SCAN+rVV10, without excitons, local fields, phonons or spin–orbit coupling. Every transition is moved up by 0.47 eV, which makes the least direct gap 0.56 eV, as in HSE06. That is also its band gap, to within 0.02 eV.", "The transition across r²SCAN+rVV10's least direct gap, at the zone-boundary point k = (0, 1, 0), is forbidden or nearly so: its Kane energy 2|p|²/m is under 0.01 eV. No transition at that point up to 3.0 eV higher has a mean Kane energy of 1 eV.", "Averaged over polarisations, absorption reaches 1 per μm (10⁴ cm⁻¹) at 0.62 eV, which is 0.08 eV above the band gap of 0.55 eV, and 10 per μm at 0.71 eV. At 589 nm (2.10 eV) it is 0.84 per μm.", "The polarisations' onsets lie close together: their spread, from where one reaches 1 per μm to where all do, is 0.05 eV.", "Up to 8 eV, the mean ε₂, smoothed by 0.1 eV, has 5 peaks, of which the lowest in energy and the most prominent are 15 at 0.8 eV, 1.7 at 1.8 eV, 2.7 at 3.8 eV and 4.6 at 7.4 eV.", "With the ions held, the mean permittivity is 7.96 in the static limit, for a long-wave index of 2.82 and a birefringence of 1.062. At 589 nm the mean refractive index is 1.72 (1.71 along a, 1.61 along b and 1.84 along c), with a birefringence of 0.229. That photon's energy lies above the direct gap, so the index there is the real part of a complex one, and can change fast with the wavelength. The mean index rises by 0.2790 from 656 to 486 nm, for an Abbe number of 2.6, which doesn't count, since the crystal absorbs at or near those wavelengths.", "Sunlight (AM1.5G) offers 65.1 mA/cm² above the band gap of 0.55 eV, of which a film 500 nm thick on a mirror, with no reflection at its front, absorbs 55.4. With only the radiative loss of a perfect absorber with that gap, the film's efficiency would be 14.2%.", "The shift exceeds the gap that it corrects, so the strength of the absorption near the edge is uncertain. In a magnet one shift for all transitions is crude, and those within an ion's own shell, which colour many such crystals, are missing. Local fields would lower the index and the absorption most for light polarised perpendicular to its layers.", "The remaining notes are on the crystal's structure and ground state.", "The crystal's relaxation began in space group Ibam with 28 atoms in the primitive cell, and didn't keep that symmetry.", "The magnetic order is undecided, since the lowest states are too close to rank with confidence.", "The ground state leaves out spin–orbit coupling, which is strong on Rh, and can change or remove the moments, and with them the order and any gap."]}, "run_times": {"this_property": ["HSE06 single point with band energies, 3 runs (28 atoms, 3×3×3 k-mesh, bands at 6 k-points, spin-polarised): 2.1 to 2.9 min each on 16 vCPUs (AMD EPYC), summing to 7.3 min.", "PBEsol+U single point, 5 runs (28 atoms, 2×2×2 k-mesh, spin-polarised): 19 to 34 s each on 4 vCPUs (AMD EPYC), summing to 2.2 min.", "PBEsol+U search for the lowest filling of the orbitals (28 atoms, 2×2×2 k-mesh, spin-polarised, light settings): 3.0 min on 4 vCPUs (AMD EPYC).", "r²SCAN+rVV10 single point with independent-particle optics (28 atoms, 256 k-points, 128-point k-mesh for the optics, 237 bands, k·p interpolation between the k-points, spin-polarised): 2.7 min on 16 vCPUs (AMD EPYC).", "r²SCAN+rVV10 single point with independent-particle optics (28 atoms, 256 k-points, 1 k-point for the optics, 53 empty bands, spin-polarised): 4.0 min on 16 vCPUs (AMD EPYC).", "Together these used 4.1 vCPU-hours."]}}